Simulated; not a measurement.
{"formula": "KSr2OsO5", "space_group": "Immm", "property": "magnetic ground state among collinear orders", "method": {"name": "r²SCAN", "program": "dft", "known_error": "On insulators without a U in our tests, it told rightly whether a magnet has a net moment or is an antiferromagnet in 124 of 135, missed measured ordered moments by 0.4 μB on average, and gave an order to 9 of 22 that really have none. Its competing phases and elements may have used any of our builds. Put on one zero, their energies agreed within 0.13 meV per atom in nine of ten, but about one magnetic run in fifty ended in another state."}, "notes": ["The moments are spins alone, and a site's is that within a sphere whose radius is about 0.4 of its atom's shortest bond. That holds only a third to three quarters of a 4d or 5d ion's spin.", "A label such as O2 counts that element's sites, in the structure's order.", "The values with spin–orbit coupling rest on a further run, with no atom moved and the spins started along c. All the others leave it out.", "With spin–orbit coupling a gap in r²SCAN is usually too narrow, so it needn't be nearer the real one than the gap without.", "The magnetic orders were compared without spin–orbit coupling, which is strong on Os, and can change which is lowest."], "caution": "Some of these results are doubtful; see the notes after them.", "structure": {"cell": {"a": 3.871, "b": 6.14, "c": 11.485}, "sites": [["K", "2a", 0, 0, 0], ["Sr", "4j", 0.5, 0, 0.2779], ["Os", "2c", 0.5, 0.5, 0], ["O", "2d", 0.5, 0, 0.5], ["O", "8l", 0, 0.2184, 0.3724]], "relaxed_in": "r²SCAN", "starting_structure": "a calculated one from the Alexandria database"}, "values": {"magnetic_order": "antiferromagnetic", "kind_of_order_is_decided_in_this_method": true, "net_moment_μB_per_formula_unit": 0.0, "site_moments_μB": {"Os": [1.2, -1.2], "O2": [0.11, -0.11]}, "with_spin_orbit": {"sizes_of_spin_moments_μB": {"Os": 1.16}}, "without_it_on_the_same_k_points": {"sizes_of_spin_moments_μB": {"Os": 1.2}}, "list_of_orders": [{"order": "the ground state's order (spins opposed in all of the Os–Os pairs at 3.94 Å, all at 6.13 Å and half at 6.77 Å)", "energy_meV_per_magnetic_atom": -167}, {"order": "spins opposed in all of the Os–Os pairs at 3.94 Å, half at 6.13 Å and half at 6.77 Å", "energy_meV_per_magnetic_atom": -164}, {"order": "spins opposed in all of the Os–Os pairs at 3.94 Å, none at 6.13 Å and half at 6.77 Å", "energy_meV_per_magnetic_atom": -161}, {"order": "spins opposed in none of the Os–Os pairs at 3.94 Å, all at 6.13 Å and half at 6.77 Å", "energy_meV_per_magnetic_atom": -7.0}, {"order": "parallel spins", "energy_meV_per_magnetic_atom": 0}]}, "ground_state": {"method": "r²SCAN", "program": "dft", "energy_above_hull_meV_per_atom": 0}, "notes_on_the_results": {"notes": ["By their coarse meshes of k-points, the list's energies can be several meV off.", "Spins are opposed in all of the Os–Os pairs at 3.87 Å. The spins form alternating (110) layers, 3.3 Å apart. The pairs that O bridges at over 140° are Os–O–Os at 3.87 Å (180°), all opposed.", "This is the lowest state found from seven collinear starts. The list's distances and energies, per Os, are from rougher runs with fewer k-points, on the structure relaxed from parallel spins. With the two compared states relaxed and with the full k-points, this state lies 195 meV per Os below parallel spins. The list leaves out further states, from −3.0 up.", "Without a U, the gap in r²SCAN of a compound with moments on an open d shell can be several times too narrow."]}}